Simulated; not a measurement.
{"formula": "NbRhIrGa", "space_group": "I-4m2", "property": "electric field gradients and quadrupole couplings", "method": {"name": "r²SCAN", "program": "dft", "known_error": "These runs use's own PAW data, which differ from the ground state's."}, "notes": ["The gradients are for atoms at rest. Vzz is the tensor's principal value of largest size. A coupling is the size of eQVzz/h, for the isotope's tabulated quadrupole moment Q (Stone, IAEA, INDC(NDS)-0833, 2021).", "Spin–orbit coupling is left out, which can move the gradients at and beside Ir. In our tests it moved some heavy elements' by next to nothing, and Bi's in Bi₂Se₃ by over half."], "caution": "Some of these results are doubtful; see the notes after them.", "values": {"sites": {"Nb": {"Vzz_1e21_V_per_m2": -2.45, "asymmetry": 0.0, "isotope": "93Nb", "quadrupole_coupling_size_MHz": 19.0, "highest_NQR_line_MHz": 3.16}, "Rh": {"Vzz_1e21_V_per_m2": -1.79, "asymmetry": 0.0}, "Ir": {"Vzz_1e21_V_per_m2": -3.06, "asymmetry": 0.0, "Vzz_axis": "along c", "isotope": "191Ir", "quadrupole_coupling_size_MHz": 60.5, "highest_NQR_line_MHz": 30.2}, "Ga": {"Vzz_1e21_V_per_m2": 2.91, "asymmetry": 0.0, "isotope": "69Ga", "quadrupole_coupling_size_MHz": 12.1, "highest_NQR_line_MHz": 6.03}}}, "structure": {"cell": {"a": 4.014, "c": 7.38}, "sites": [["Nb", "2a", 0, 0, 0], ["Rh", "2c", 0, 0.5, 0.25], ["Ir", "2d", 0, 0.5, 0.75], ["Ga", "2b", 0, 0, 0.5]], "relaxed_in": "r²SCAN", "starting_structure": "a calculated one from the Alexandria database"}, "ground_state": {"method": "r²SCAN", "program": "dft", "energy_above_hull_meV_per_atom": 11, "magnetic_order": "none"}, "notes_on_the_results": {"notes": ["By Löwdin's projections in the DFT code, Ir's d orbitals hold 7.97 electrons, and dxy + dx²−y² − (dxz + dyz)/2 − dz² is −0.05, with z along the axis of Vzz. These counts move charge from anions to cations, so they compare only between sites with like neighbours, and to about 0.03 electron. A positive imbalance makes Vzz more positive, but uneven p orbitals, which aren't counted, often outweigh it.", "The gradient at Ir is less sure than the known error says.", "At Nb, Rh and Ga, a coarser mesh of k-points may change the gradient by up to a quarter, or by 0.04 × 10²¹ V/m² where it is small."]}, "run_times": {"this_property": ["r²SCAN single point with electric field gradients (4 atoms, 18,000 k-points): 4.5 min on 4 vCPUs (Intel Xeon).", "r²SCAN single point with electric field gradients on a coarser k-mesh as a check (4 atoms, 6,400 k-points): 52 s on 4 vCPUs (Intel Xeon).", "r²SCAN single point (4 atoms, 3,456 k-points): 29 s on 4 vCPUs (AMD EPYC).", "Together these used 23 vCPU-minutes."]}}